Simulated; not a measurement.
{"step": "SiF3* → SiF2* + F*", "face": "NiSi(010)", "about": "Part of a network of reactions for the thermal atomic layer deposition of NiSi on itself. The slab was cut from the crystal at rev-vdW-DF2's lattice (a = 5.156, b = 3.364, c = 5.600 Å), and is 6.7 Å thick, with its lowest 40% of atoms held and Ni and Si outermost. In rev-vdW-DF2 its surface energy is 16% above that of the lowest face that was tried, (111), at chemical potentials midway between those of the film's equilibria with its two neighbouring solids. In rev-vdW-DF2's tests of this slab with Cl, CO and an adatom, a finer k-mesh than the energies' moved an energy of adsorption by up to 0.01 eV (0.9%), a wider cell (where the site was the same) by 0.05 eV (3.9%), and more held layers by 0.03 eV (2.3%), where the percentages are of those energies' mean size. Large adsorbates in the wide cell also shift the top atoms sideways, by up to 0.5 Å, which those tests don't cover. ", "method": "Plane-wave PAW DFT in our DFT code. rev-vdW-DF2 made the structures and vibrations, from starts that learned potentials proposed, and r²SCAN+rVV10, optB88-vdW and RPBE are single points on those structures. optB88-vdW is close kin to rev-vdW-DF2, so their agreement shows little, and RPBE has no dispersion, so it binds large fragments too weakly. A star marks what is adsorbed. Each fragment is alone in its cell on a clean face, where a film that grows is crowded and rough. Energies are electronic, with no zero-point energy unless they say so. The slab is Ni40Si40, with its lowest 32 atoms held, in a cell of 1.16 nm² by 22.5 Å, with a dipole correction. Its k-mesh is 2×2 shifted for structures and 3×3 shifted for energies, which are extrapolated from a Gaussian smearing of 0.2 eV. Each energy had a search for lower electronic states. rev-vdW-DF2's also tested for a magnet, and the other methods have spin only where it found one. Wavenumbers are with the slab held still, so by the reduced mass the stretch of a bond to one of its atoms is too low, by up to about half where that atom is much the lighter. Reactants and products are each at their lowest found, and apart, from runs that aren't among those timed here. Atoms count as bonded within 1.22 times the sum of their covalent radii plus 0.1 Å, and hollows of different stacking aren't told apart.", "search": "The learned potential PET-MAD began 18 scans and 40 guesses with the bonds half made, and refined the lowest, which it also tried at 24 other places. Another learned potential climbed from 32 copies of the lowest tops. DFT tried 4 of the lowest paths, and a lower one may exist. Moves between sites and conformers are taken to be faster than the step. One calculator jumped between all these structures, which is the likely cause of any warning on its trajectory's energy.", "known_errors": ["Against 15 barriers of small molecules on Ru, Rh, Ir and NiAl, derived from measurements (three are those of functionals that match molecular beams, one of them RPBE), the mean absolute error was 0.41 eV (46% of the mean size) in rev-vdW-DF2, 0.50 (55%) in r²SCAN+rVV10, 0.35 (39%) in optB88-vdW and 0.16 (18%) in RPBE. On average rev-vdW-DF2 put the 7 from the gas 0.56 eV (77%) too low, the 5 splittings on the surface 0.29 eV (31%) too low and the 3 recombinations 0.28 eV (22%) too high. In rev-vdW-DF2, 29 differences between them of over 0.2 eV (0.87 on average) were 58% off, and 86% had the right sign. So rev-vdW-DF2 missed our pass mark (0.2 eV and 25%, with differences under 50% off and 85% right in sign). RPBE met it. Trends between faces are barely tested. No measured case had a halogen, a precursor or a large ligand, or was on Mo or a silicide.", "A random 162 steps were searched again on PET-MAD alone, about three times as hard and from another seed. In rev-vdW-DF2 its top was over 0.1 eV lower (about 14% of a typical barrier) in 24, and that much higher in 11. Only 10 of the lower ones were converged saddles that lead to the products, and those were at most 0.5 eV lower.", "As a test of the program alone, VASP made r²SCAN+rVV10 single points on the same structures for 1099 steps of smaller fragments without spin. Its barriers differed from our DFT code's by a mean 0.004 eV (0.6% of their mean size), and by at most 0.03."], "outcome": "The top is a saddle that was converged on DFT's forces, with a negative curvature along its mode. DFT relaxations from its two sides gave the structures before and after it. Those could stop at 0.05 eV/Å, so either may be a shelf and no true minimum.", "top_above_the_reactants_eV": {"rev-vdW-DF2": 0.36, "r²SCAN+rVV10": 0.43, "optB88-vdW": 0.41, "RPBE": 0.48, "range": "0.12 eV, 29% of their mean size (0.07 eV without RPBE)"}, "reaction_energy_eV": {"rev-vdW-DF2": -0.31, "r²SCAN+rVV10": -0.42, "optB88-vdW": -0.27, "RPBE": -0.25, "range": "0.17 eV, 54% of their mean size (0.15 eV without RPBE)", "signs": "agree"}, "rates": {"about": "By transition-state theory, at kT/h over the highest in free energy of the top and the two sides, with no tunnelling, diffusion or count of equivalent paths. Where two fragments meet, a constant is per site, and is to be multiplied by both coverages. The adsorbate's atoms vibrate harmonically on a rigid slab, with imaginary modes and those under 50 cm⁻¹ raised to that, which understates the entropy of what is loosely bound.", "°C": [200, 300, 400], "forward": {"rev-vdW-DF2_zero_point_change_to_the_top_eV": -0.04, "rev-vdW-DF2_prefactor_over_the_top_at_300_°C_per_s": "2.4e+12", "log10_rate_constant_per_s": {"rev-vdW-DF2": [8.9, 9.5, 10.0], "r²SCAN+rVV10": [8.1, 8.9, 9.5], "optB88-vdW": [8.3, 9.1, 9.6], "RPBE": [7.6, 8.5, 9.1], "range": [1.3, 1.0, 0.9], "range_without_RPBE": [0.8, 0.6, 0.5]}}, "backward": {"rev-vdW-DF2_zero_point_change_to_the_top_eV": -0.02, "rev-vdW-DF2_prefactor_over_the_top_at_300_°C_per_s": "5.5e+12", "log10_rate_constant_per_s": {"rev-vdW-DF2": [5.8, 7.0, 7.9], "r²SCAN+rVV10": [3.8, 5.4, 6.5], "optB88-vdW": [5.6, 6.9, 7.8], "RPBE": [5.1, 6.4, 7.4], "range": [2.0, 1.6, 1.4], "range_without_RPBE": [2.0, 1.6, 1.4]}}}, "in_rev-vdW-DF2": {"apart": {"SiF3*": "Si to 1 Si", "F*": "F to 1 Si", "SiF2*": "Si to 2 Si"}, "along_the_path": {"before": {"eV_against_the_top_on_the_structures_mesh": -0.02, "parting_F1–Si2_Å": 1.87, "bonded": "F to 1 Si; Si to 1 Ni and 1 Si"}, "top": {"eV_against_the_top_on_the_structures_mesh": 0.0, "parting_F1–Si2_Å": 2.21, "bonded": "F to 1 Si; Si to 1 Ni and 1 Si"}, "after": {"eV_against_the_top_on_the_structures_mesh": -0.39, "parting_F1–Si2_Å": 3.63, "bonded": "F to 1 Si; Si to 2 Ni"}}, "at_the_top": {"bonds_to_the_slab_Å": {"F1–Si(s)": [1.73], "Si2–Ni(s)": [2.16], "Si2–Si(s)": [2.76]}, "own_bonds_Å": {"F1–Si2": 2.21, "Si2–F3": 1.6, "Si2–F4": 1.6}, "bader_charge_e": -0.58, "bader_charges_e": {"F1": -0.89, "Si2": 2.01, "F3": -0.84, "F4": -0.85}, "work_function_eV": {"clean": 5.01, "with_it": 5.27}, "d_band_centre_of_the_bonded_atoms_when_clean_eV": -1.77, "largest_move_of_a_slab_atom_Å": 0.19, "wavenumbers_cm-1": "75i 34 87 94 140 182 186 245 366 500 837 876", "structure_Å": "F1 0.00 0.00 1.63; Si2 1.40 1.63 2.12; F3 2.13 0.83 3.29; F4 0.27 2.46 2.89; Si(s) 0.59 0.06 0.01; Ni(s) 2.08 1.78 0.07"}}, "run_times": ["a search for a fragment's poses with the learned potential PET-MAD (84 atoms): 394 s on 16 vCPUs (AMD EPYC).", "a search for a step's saddles with the learned potential PET-MAD (84 atoms): 1,252 s on 16 vCPUs (AMD EPYC).", "rev-vdW-DF2 search for a saddle and its ends in our DFT code, with the learned potential PET-MAD choosing the steps, 2 runs (84 atoms): 779 to 1,041 s each on 16 vCPUs (Intel Xeon).", "rev-vdW-DF2 relaxation of a slab in our DFT code (80 atoms): 40 s on 16 vCPUs (Intel Xeon).", "rev-vdW-DF2 single point on a slab in our DFT code, with a search for lower electronic states, 3 runs (80 to 84 atoms): 25 to 822 s each on 16 vCPUs (AMD EPYC, Intel Xeon).", "r²SCAN+rVV10 single point on a slab in our DFT code, with a search for lower electronic states, 2 runs (80 to 84 atoms): 131 to 243 s each on 16 vCPUs (AMD EPYC, Intel Xeon).", "optB88-vdW single point on a slab in our DFT code, with a search for lower electronic states, 2 runs (80 to 84 atoms): 46 to 48 s each on 16 vCPUs (AMD EPYC, Intel Xeon).", "RPBE single point on a slab in our DFT code, with a search for lower electronic states, 2 runs (80 to 84 atoms): 28 to 63 s each on 16 vCPUs (AMD EPYC, Intel Xeon).", "searches for saddles and their ends with a learned potential, and not DFT (84 atoms): 19 s on one shared H100.", "rev-vdW-DF2 force constants of an adsorbate by finite differences in our DFT code (84 atoms): 332 s on 16 vCPUs (AMD EPYC)."]}